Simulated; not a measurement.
{"formula": "TiWN2", "space_group": "P4/mmm", "property": "phonon spectrum", "method": {"name": "harmonic phonons by finite displacements in r²SCAN", "program": "Our DFT code for the forces and phonopy 4.13 for the interpolation, with our own scripts for the force constants and sums", "known_error": "In our tests of r²SCAN, 11 of 136 crystals with a measured structure had an imaginary mode, and in 7 crystals whose lowest mode was at 20i to 73i cm⁻¹, VASP's lay within 9 cm⁻¹ of it."}, "notes": ["The force constants are from frozen waves at 10 distinct wavevectors, on a superlattice that is at least 12 Å across.", "The electrons are smeared by 0.15 eV, which weakens any anomaly that comes from the Fermi surface.", "The zone's boundary is listed only where a wave doubles the cell.", "In a metal an imaginary mode can depend on the functional: in our test on a compound without moments, one of about 70i cm⁻¹ in r²SCAN was a real 75 in PBEsol.", "The k-points can move a metal's low modes far: in our tests a denser mesh raised one by half in one metal, and made a large imaginary one real in another.", "The dispersion's lines are in the reciprocal axes of the conventional cell, and run from Γ up to the wave that doubles the primitive cell. A point with * is interpolated, which is least sure for the lowest branches, and can make a real mode imaginary.", "A negative frequency is an imaginary one.", "The values leave out spin–orbit coupling."], "caution": "Some of these results are doubtful; see the notes after them.", "values": {"has_imaginary_modes": true, "most_imaginary_frequency_cm-1": -320, "most_imaginary_at": "M", "highest_frequency_cm-1": 648, "optical_frequencies_at_gamma_cm-1": [-276, -110, -110, 358, 360, 360, 467, 467, 511], "frequencies_at_zone_boundary_cm-1": {"M": [-320, -320, -159, -36, 139, 139, 437, 437, 438, 481, 481, 511], "A": [-287, -287, 124, 175, 175, 220, 422, 422, 464, 464, 535, 645], "X": [-98, 98, 104, 143, 167, 201, 379, 490, 503, 518, 609, 623], "Z": [77, 77, 79, 79, 129, 217, 370, 370, 443, 443, 523, 648], "R": [96, 97, 123, 128, 154, 165, 489, 496, 512, 568, 591, 615]}, "dispersion_cm-1": {"(ζ, 0, 0)": {"ζ = 0": [-276, -110, -110, 0, 0, 0, 358, 360, 360, 467, 467, 511], "ζ = 1/8*": [-254, -107, -92, 12, 62, 85, 368, 397, 401, 476, 479, 511], "ζ = 1/4*": [-198, -84, -70, 82, 102, 173, 381, 464, 470, 506, 517, 522], "ζ = 3/8*": [-135, 63, 100, 108, 142, 201, 382, 494, 496, 506, 584, 590], "ζ = 1/2": [-98, 98, 104, 143, 167, 201, 379, 490, 503, 518, 609, 623]}, "(ζ, ζ, 0)": {"ζ = 0": [-276, -110, -110, 0, 0, 0, 358, 360, 360, 467, 467, 511], "ζ = 1/8*": [-237, -154, -30, 54, 78, 137, 356, 375, 458, 468, 510, 529], "ζ = 1/4": [-206, -185, 81, 112, 123, 207, 372, 394, 448, 500, 522, 629], "ζ = 3/8*": [-266, -187, -169, -23, 140, 160, 413, 419, 464, 500, 510, 540], "ζ = 1/2": [-320, -320, -159, -36, 139, 139, 437, 437, 438, 481, 481, 511]}, "(0, 0, ζ)": {"ζ = 0": [-276, -110, -110, 0, 0, 0, 358, 360, 360, 467, 467, 511], "ζ = 1/8*": [-250, -116, -116, 70, 81, 81, 377, 377, 394, 465, 465, 528], "ζ = 1/4*": [-164, -122, -122, 125, 128, 128, 400, 400, 456, 456, 460, 577], "ζ = 3/8*": [-94, -94, 82, 130, 130, 184, 388, 388, 446, 446, 506, 628], "ζ = 1/2": [77, 77, 79, 79, 129, 217, 370, 370, 443, 443, 523, 648]}}, "density_of_states": {"bin_width_cm-1": 40, "percent_of_modes": [1, 4, 10, 10, 7, 1, 0, 0, 0, 3, 5, 11, 15, 5, 5, 5, 0], "percent_imaginary": 15.8}, "mean_frequency_cm-1": null, "zero_point_energy_meV_per_atom": null, "vibrational_entropy_J_per_K_mol_atoms": null, "isochoric_heat_capacity_J_per_K_mol_atoms": null}, "structure": {"cell": {"a": 3.027, "c": 4.275}, "sites": [["Ti", "1a", 0, 0, 0], ["W", "1d", 0.5, 0.5, 0.5], ["N", "1b", 0, 0, 0.5], ["N", "1c", 0.5, 0.5, 0]], "relaxed_in": "r²SCAN", "starting_structure": "an ordered model of a disordered alloy, made by putting other elements into a structure from the Materials Project or the Crystallography Open Database and relaxing it with the learned potential PET-OMat"}, "ground_state": {"method": "r²SCAN", "program": "our DFT code", "energy_above_hull_meV_per_atom": 317, "magnetic_order": "none"}, "notes_on_the_results": {"notes": ["The imaginary modes weren't calculated again with more k-points, although too few can make one where the bands are steep.", "There are imaginary modes at 8 of the 10 wavevectors that were calculated. The lowest calculated mode is 320i cm⁻¹ at M. It has 68% of its kinetic energy on W and 27% on N, and moves the atoms mostly perpendicular to c. N moves furthest. So the crystal, as calculated, would distort at 0 K.", "The sums over the modes don't count as values, since they need every mode to be real. With every imaginary mode, which is 15.8% of all, taken as a real one of the same size, the sums over the zone give a mean frequency of 315 cm⁻¹, a zero-point energy of 58.6 meV per atom, and at 298 K an entropy of 24.2 and a heat capacity of 19.8 J/(K·mol of atoms). The lowest gap in the spectrum runs from 220 to 357 cm⁻¹."]}, "run_times": {"this_property": ["Our DFT code, r²SCAN single point (4 atoms, 4,000 k-points): 11 s on 4 vCPUs (AMD EPYC).", "Our DFT code, r²SCAN single point, 30 runs: from 13 s (4 atoms, 4,000 k-points) to 83 s (16 atoms, 1,000 k-points) on 16 vCPUs (AMD EPYC), summing to 20 min.", "phonopy, phonon spectrum and thermal properties from given force constants (4 atoms): 2 s on 4 vCPUs (AMD EPYC).", "phonopy, phonon density of states from given force constants (4 atoms): 2 s on 4 vCPUs (AMD EPYC).", "phonopy, phonon dispersion from given force constants (4 atoms): 2 s on 4 vCPUs (AMD EPYC).", "Together these used 5.2 vCPU-hours."]}}